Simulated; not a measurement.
{"formula": "Ba12Pd5Au", "space_group": "C2/m", "property": "relaxed structure and formation energy", "method": {"name": "r²SCAN+rVV10", "program": "dft", "known_error": "On layered crystals in our tests, it missed measured formation enthalpies by 0.08 eV per atom and volumes by 1.9% on average. Its competing phases and elements may have used any of our builds. Put on one zero, their energies agreed within 0.13 meV per atom in nine of ten, but about one magnetic run in fifty ended in another state."}, "notes": ["A learned potential took the relaxation's first steps, and DFT finished it. No distortion of lower symmetry was looked for, except any that an order of spins or orbitals brings, so the crystal may be unstable against one.", "The values with spin–orbit coupling rest on a further run, with no atom moved. All the others leave it out.", "The hull is built from a list of measured and predicted phases of these elements, in the same method. Most of those were relaxed by a learned potential and then loosely by DFT, which in a few left the potential's cell as it was.", "In our tests the cohesive energies of 22 transition metals missed by 0.4 eV per atom on average, and a compound carries its elements' errors in proportion.", "The states at the Fermi level are averaged over about 0.1 eV.", "A label such as Ba1 counts that element's sites, in the structure's order.", "The formation energy is relative to bcc Ba, fcc Pd (ferromagnetic in r²SCAN+rVV10, unlike the real metal; the moments lower that metal by about 10 meV per Pd atom) and fcc Au.", "Our list of phases has no other structure of this formula, so none was compared."], "values": {"formation_energy_eV_per_atom": -0.429, "energy_above_hull_meV_per_atom": 5, "cohesive_energy_eV_per_atom": 3.36, "band_gap_eV": 0.0, "states_at_fermi_level_per_eV_per_atom": 0.58, "unenhanced_sommerfeld_coefficient_mJ_per_K2_per_mol_of_atoms": 1.38, "density_g_per_cm3": 4.81, "volume_Å3_per_atom": 45.57, "magnetic_order": "none", "formation_energy_with_spin_orbit_eV_per_atom": -0.426, "band_gap_with_spin_orbit_eV": 0.0, "states_at_fermi_level_with_spin_orbit_per_eV_per_atom": 0.6, "dimensions_of_bonding": 2, "is_polar": false, "nearest_neighbours_Å": {"Ba–Pd": 3.14, "Ba–Au": 3.23}, "neighbours": {"Ba1 and Ba4": "2 Pd at 3.14 Å and 1 Au at 3.23 Å", "Ba2 and Ba3": "3 Pd at 3.15 to 3.17 Å", "Pd1, Pd2 and Pd3": "6 Ba at 3.14 to 3.17 Å [octahedron, angles 86 to 94°]", "Au": "6 Ba at 3.23 Å [octahedron, angles 86 to 94°]"}, "lowest_mixture_of_other_formulas": [{"formula": "Ba2Pd", "space_group": "R3m", "share_of_atoms": 0.771, "formation_energy_eV_per_atom": -0.415, "structure_is_from": "OQMD"}, {"formula": "Ba3Au2", "space_group": "R-3", "share_of_atoms": 0.139, "formation_energy_eV_per_atom": -0.629, "structure_is_from": "the Materials Project"}, {"formula": "Ba10Pd3", "space_group": "C2", "share_of_atoms": 0.09, "formation_energy_eV_per_atom": -0.3, "structure_is_from": "our own calculations"}], "energy_above_that_mixture_meV_per_atom": 5}, "structure": {"cell": {"a": 7.943, "b": 13.759, "c": 15.242, "beta": 79.96}, "sites": [["Ba", "4i", 0.1964, 0, 0.3837], ["Ba", "4i", 0.3723, 0, 0.8845], ["Ba", "8j", 0.1286, 0.1666, 0.1134], ["Ba", "8j", 0.2102, 0.3288, 0.3836], ["Pd", "2a", 0, 0, 0], ["Pd", "4g", 0, 0.3341, 0], ["Pd", "4h", 0, 0.1667, 0.5], ["Au", "2d", 0, 0.5, 0.5]], "relaxed_in": "r²SCAN+rVV10", "before_relaxation": {"source": "a calculated one from the Alexandria database", "space_group": "C2/m", "cell": {"a": 7.973, "b": 14.186, "c": 15.185, "beta": 90.06}, "sites": [["Ba", "4i", 0.1539, 0, 0.3835], ["Ba", "4i", 0.3359, 0, 0.8855], ["Ba", "8j", 0.1638, 0.1667, 0.1135], ["Ba", "8j", 0.1681, 0.3287, 0.384], ["Pd", "2a", 0, 0, 0], ["Pd", "4g", 0, 0.3338, 0], ["Pd", "4h", 0, 0.1664, 0.5], ["Au", "2d", 0, 0.5, 0.5]]}}, "notes_on_the_results": {"notes": ["The strongest bonds, judged by their lengths, form layers, and the shortest contact between those is Ba–Ba at 4.82 Å.", "No lower state came from starting with parallel spins."]}, "run_times": {"relaxation_and_ground_state": ["The learned potential PET-MAD, first guess at the structure, which DFT may not use (18 atoms): 11 s on 4 vCPUs (Intel Xeon).", "r²SCAN+rVV10 single point, 4 runs (18 atoms): from 11 s (45 k-points, light settings) to 60 s (18 k-points, spin-polarised) on 16 vCPUs (AMD EPYC), summing to 2.1 min.", "r²SCAN+rVV10 relaxation, 3 runs (18 atoms): from 31 s (48 k-points, 5 steps) to 69 s (48 k-points, 9 steps) on 16 vCPUs (AMD EPYC), summing to 2.2 min.", "r²SCAN+rVV10 single point with band energies (18 atoms, 60 k-points, bands at 119 k-points): 56 s on 16 vCPUs (AMD EPYC).", "r²SCAN+rVV10 single point with density of states (18 atoms, 30 k-points, 240-point k-mesh for the density of states): 28 s on 16 vCPUs (AMD EPYC).", "r²SCAN+rVV10+SOC single point with density of states (18 atoms, 30 k-points, 240-point k-mesh for the density of states): 1.9 min on 16 vCPUs (AMD EPYC).", "Together these used 2.0 vCPU-hours."]}}